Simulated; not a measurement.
{"formula": "RaSr5O6", "space_group": "C2/m", "property": "refractive index and optical absorption", "method": {"name": "r²SCAN by independent particles, moved to HSE06's gap, without excitons, local fields, phonons or spin–orbit coupling", "program": "dft", "known_error": "In our tests on 54 crystals with direct gaps over 1.2 eV, it missed the refractive index measured below the gap by 3% on average, while Abbe numbers were about a quarter too high, and absorption near the edge was often only half the measured."}, "notes": ["The onsets rest on HSE06's gap, which is too narrow in such oxides, and leave out excitons, which lower a real edge and so take back some of that error: little of it in MgO, and more than all of it in cubic Li₂O.", "Coordinates of k are in the reciprocal axes of the conventional cell.", "The remaining notes are on the crystal's structure and ground state.", "Nearly all the compounds of Ra from which the hull is built are copies of like elements' compounds, so a missing competing phase is likelier than usual.", "The gap in r²SCAN is typically 20 to 30% too narrow, by our tests."], "caution": "Some of these results are doubtful; see the notes after them.", "values": {"refractive_index_at_long_wavelengths": 1.86, "electronic_permittivity": 3.44, "refractive_index_at_589_nm": 1.89, "birefringence_at_long_wavelengths": 0.002, "birefringence_at_589_nm": 0.002, "abbe_number": 35, "onset_of_direct_absorption_at_1_per_μm_eV": 4.45, "onset_above_band_gap_eV": 0.15, "onset_of_direct_absorption_at_10_per_μm_eV": 5.22, "direct_absorption_at_589_nm_per_μm": 0, "efficiency_of_an_ideal_solar_cell_0.5_μm_thick_by_direct_absorption_percent": 0.0}, "structure": {"cell": {"a": 6.45, "b": 11.176, "c": 6.434, "beta": 109.52}, "sites": [["Ra", "2a", 0, 0, 0], ["Sr", "2d", 0, 0.5, 0.5], ["Sr", "4g", 0, 0.3336, 0], ["Sr", "4h", 0, 0.1691, 0.5], ["O", "4i", 0.2642, 0, 0.741], ["O", "8j", 0.2391, 0.3246, 0.7442]], "relaxed_in": "r²SCAN", "starting_structure": "a guess, made by putting other elements into another crystal's structure, with its cell estimated from like compounds, by learned potentials and a fit to DFT's volumes"}, "ground_state": {"method": "r²SCAN", "program": "dft", "energy_above_hull_meV_per_atom": 33, "magnetic_order": "none"}, "notes_on_the_results": {"notes": ["Every transition is moved up by 0.97 eV, which makes the least direct gap 4.32 eV, as in HSE06. The band gap in HSE06 is 4.29 eV, and without phonons nothing is absorbed between the two.", "The transition across r²SCAN's least direct gap, at the zone-boundary point k = (0.5, 0.5, −0.5), is weak: its Kane energy 2|p|²/m is 0.23 eV, as a mean over polarisations. The first transition at that point whose mean Kane energy is 1 eV or more lies 2.37 eV higher.", "Some polarisation reaches 1 per μm at 4.41 eV, and at 4.52 eV all of them do, a spread of 0.11 eV. The first polarisation lies at 47° from a and the last at 30° from c, 87° apart.", "Up to 11 eV, the mean ε₂, smoothed by 0.1 eV, has a peak of 3.7 at 9.0 eV.", "Spin–orbit coupling, which is left out, narrows the least direct gap by 0.10 eV, and may move the onsets by as much."]}, "run_times": {"this_property": ["HSE06 single point with band energies (12 atoms, 3×3×3 k-mesh, bands at 6 k-points): 20 s on 16 vCPUs (Intel Xeon).", "r²SCAN single point with independent-particle optics, 2 runs (12 atoms, 100 k-points): 35 s (1 k-point for the optics, 52 empty bands) and 14 min (74 empty bands, k·p interpolation between the k-points) on 4 vCPUs (Intel Xeon).", "Together these used 64 vCPU-minutes."]}}